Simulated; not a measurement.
{"film": "amorphous In–Ga oxide (In:Ga = 1:2)", "defect": "one added H", "method": "Plane-wave PAW DFT in VASP 6.6.1, with the potentials In_d, Ga_d_GW, Zn, O and H, at 450 eV, in a periodic amorphous cell of about 72 metal atoms, made self-consistent at the one k-point (¼, ¼, ¼). Each run begins with a rough one in PBEsol, which in a charged cell gives a BRMIX warning, as it starts from neutral atoms. Every run is a single point at a structure that r²SCAN relaxed in our DFT code, in a cell that a learned potential had quenched. A defect's structure is a minimum from a search about one site. It needn't be the lowest there, nor its charge the stable one. The cell has one defect for about 100 O, and a uniform background cancels any charge. Its O are matched to the perfect film's by the least movement, which also names any vacant site, and a distance from the defect is from the nearest of that site and its H. The O K edge is the absorption of X-rays by one O's 1s electron, in the dipole approximation, as the mean of three polarisations. The cell is made self-consistent, without spin, with a whole 1s electron or half of one taken from that O and from the cell, in the meta-GGA r²SCAN or LAK. With that density held, the empty levels are found at four special k-points. A line's energy is its level, plus the cost in total energy of the whole hole in the same functional, plus one constant for each method, which puts crystalline ZnO's highest peak at 537.6 eV, the median of seven published spectra, which span 1.1 eV. Lines are Gaussians, 1 eV wide at half height, and there are no vibrations or excitations of a second electron. Everything is for 528 to 548 eV. The edge is where the cross-section first reaches 0.25 Mb, the mean energy is weighted by it, and a peak is a maximum that stands out by 3% of the highest. An initial-state shift is the depth of r²SCAN's 1s level with no hole, less the mean in the perfect cell. For that, the levels of the half of the atoms that lie furthest from the defect are aligned with the perfect cell's. The O is the hydroxyl's, or at a vacancy the one within 4 Å whose level the vacancy changes most, up or down. It's compared with the O at the same site of the perfect film. A film's spectrum would be the mean over all its O. The initial-state shifts aren't corrected for the charged defect's periodic images or background. In, Ga and Zn count as bonded to O within 2.65, 2.35 and 2.5 Å, and to H within 2.45, 2.2 and 2.25, and H to O within 1.3.", "film's_making": "The film is modelled by 8 cubic, periodic and stoichiometric cells of 180 atoms, with no surface and no hydrogen of their own. A learned potential cooled each from a melt, at 10 K/ps from 1,900 to 700 K, at no pressure. r²SCAN relaxed the cells to zero pressure, though a cube keeps a shear stress of about 1 GPa, and aged them: it put a vacancy (neutral, and +2) or a proton at each O, or a hydride beside each metal atom, relaxed, undid that and relaxed again, and kept any form that was over 0.04 eV lower with no O–O or metal–metal bond. A wider search can still find lower ones. A sputtered or ALD film isn't made so, and its structure may differ.", "known_errors": "At three sites in r²SCAN with a whole hole, a 3×3×3 mesh in place of the four k-points changed the cross-section by 1% on average, and moved the edge and peaks by at most 0.1 eV, though a faint peak can come or go. No larger cell was tried, and no second code has repeated a spectrum.", "lab_check": "Six measured peaks of crystalline β-Ga₂O₃, In₂O₃ and Mg(OH)₂ were compared with our nearest ones. On the scale that we had fixed beforehand, from the highest peaks of ZnO and MgO, r²SCAN's with a whole hole were 1.0 eV off on average, or 30% of the peaks' spacing, which misses our bar of 15%. That matched different peaks of MgO, so after seeing the spectra we set the scale here on ZnO alone. On it the miss is 0.5 eV (15%) with a whole hole in either functional, which is no fresh test. Half a hole does as well on the oxides, but gives no separate first peak in the hydroxide. The heights weren't checked, and we found no measured spectrum of a film like these or of a defect.", "series": "O K edges: added H atoms in amorphous In–Ga oxide (In:Ga = 1:2)", "cell": {"name": "cell 2, site 164", "atoms_with_no_defect": "In24 Ga48 O108", "side_Å": 13.1, "film's_density_g/cm³": 5.82}, "charge": "+1", "hydrogen_is": "a hydroxyl", "atoms_within_4_Å_of_the_defect_or_described_below,_by_their_numbers_in_this_cell,_xyz_in_Å": "H 180: 0.00 0.00 0.00; O 144: -0.43 0.87 -0.32; O 157: 0.92 -1.28 0.11; Ga 35: 1.07 1.97 -0.47; In 16: -1.37 0.18 -2.14; Ga 62: -0.06 -2.57 -0.72; O 134: -2.29 -0.49 1.33; O 163: 2.54 1.11 0.29; Ga 69: 2.61 -0.79 0.61; O 99: -1.66 -1.93 -1.38; O 164: 0.69 1.16 2.58; O 127: 0.53 -0.50 -2.96; In 1: -0.97 -0.10 2.90; Ga 68: -2.80 1.31 0.81; O 122: 1.31 2.13 -2.28; O 137: -3.23 0.48 -0.94; O 172: 0.43 3.48 0.43; O 165: -1.91 1.80 2.49; In 0: -3.40 -1.49 -0.12; O 168: 2.95 -0.92 2.44; In 18: 2.37 -1.90 -2.58", "about_this_form": ["A wider search in r²SCAN has since found a lower form at this site and charge."], "O": "atom 144", "is": "a hydroxyl's O", "neighbours_(and_how_many_O_each_metal_has)": "Ga at 1.87 Å (4 O), In at 2.17 Å (6 O); H at 1.016 Å", "from_the_defect_Å": 1.02, "in_the_perfect_film": "Ga at 1.82 Å (4 O), Ga at 2.07 Å (6 O), In at 2.12 Å (6 O)", "moved_from_there_Å": 0.41, "initial-state_shift_in_r²SCAN_eV": 0.67, "of_which_the_change_from_the_perfect_film_eV": 1.06, "absorption_in_the_perfect_film": {"cross-section_in_Mb_at_every_0.5_eV_from_528_eV": {"r²SCAN, whole hole": "0.00 0.00 0.00 0.00 0.00 0.01 0.04 0.12 0.28 0.52 0.78 0.88 0.75 0.70 0.81 0.91 0.88 0.77 0.71 0.69 0.63 0.63 0.69 0.78 0.84 0.83 0.71 0.57 0.46 0.39 0.33 0.29 0.28 0.25 0.25 0.25 0.27 0.30 0.32 0.33 0.36", "r²SCAN, half a hole": "0.00 0.00 0.00 0.00 0.01 0.03 0.07 0.15 0.27 0.46 0.69 0.77 0.73 0.69 0.80 1.02 0.99 0.88 0.88 0.80 0.72 0.74 0.83 0.93 1.04 1.08 0.95 0.78 0.65 0.55 0.46 0.40 0.35 0.32 0.30 0.31 0.33 0.35 0.36 0.38 0.41", "LAK, whole hole": "0.00 0.00 0.00 0.00 0.00 0.02 0.05 0.13 0.29 0.53 0.77 0.85 0.72 0.68 0.79 0.91 0.88 0.75 0.69 0.66 0.60 0.61 0.65 0.74 0.80 0.78 0.68 0.55 0.45 0.39 0.34 0.30 0.28 0.25 0.25 0.26 0.27 0.30 0.31 0.33 0.35"}, "peaks_in_eV_(and_Mb)": {"r²SCAN, whole hole": "533.4 (0.88), 535.6 (0.92), 540.2 (0.85)", "r²SCAN, half a hole": "533.5 (0.77), 535.7 (1.04), 540.4 (1.09)", "LAK, whole hole": "533.4 (0.85), 535.6 (0.92), 540.1 (0.80)"}, "edge_eV": {"r²SCAN, whole hole": 531.93, "r²SCAN, half a hole": 531.93, "LAK, whole hole": 531.89}, "mean_energy_eV": {"r²SCAN, whole hole": 538.48, "r²SCAN, half a hole": 538.85, "LAK, whole hole": 538.47}}, "absorption_with_the_defect": {"cross-section_in_Mb_at_every_0.5_eV_from_528_eV": {"r²SCAN, whole hole": "0.00 0.00 0.00 0.00 0.00 0.00 0.00 0.00 0.01 0.03 0.08 0.20 0.40 0.62 0.75 0.71 0.67 0.76 0.88 0.87 0.92 1.14 1.39 1.49 1.53 1.34 0.99 0.70 0.53 0.41 0.34 0.33 0.31 0.28 0.26 0.24 0.23 0.26 0.29 0.28 0.28", "r²SCAN, half a hole": "0.00 0.00 0.00 0.00 0.00 0.00 0.00 0.00 0.02 0.05 0.11 0.20 0.34 0.52 0.63 0.61 0.58 0.65 0.73 0.73 0.76 0.89 0.99 1.05 1.26 1.57 1.75 1.62 1.26 0.87 0.64 0.53 0.45 0.39 0.35 0.31 0.33 0.37 0.36 0.33 0.31", "LAK, whole hole": "0.00 0.00 0.00 0.00 0.00 0.00 0.00 0.00 0.00 0.02 0.07 0.18 0.35 0.56 0.72 0.72 0.68 0.77 0.88 0.87 0.90 1.11 1.39 1.49 1.46 1.25 0.95 0.72 0.55 0.43 0.34 0.32 0.31 0.29 0.27 0.25 0.23 0.25 0.28 0.28 0.27"}, "peaks_in_eV_(and_Mb)": {"r²SCAN, whole hole": "535.1 (0.75), 539.9 (1.54)", "r²SCAN, half a hole": "535.1 (0.63), 541.0 (1.75), 546.6 (0.37)", "LAK, whole hole": "535.2 (0.74), 539.6 (1.49)"}, "edge_eV": {"r²SCAN, whole hole": 533.64, "r²SCAN, half a hole": 533.71, "LAK, whole hole": 533.73}, "mean_energy_eV": {"r²SCAN, whole hole": 539.47, "r²SCAN, half a hole": 540.23, "LAK, whole hole": 539.52}}, "change_from_the_perfect_film_eV": {"edge": {"r²SCAN, whole hole": 1.71, "r²SCAN, half a hole": 1.77, "LAK, whole hole": 1.84}, "mean energy": {"r²SCAN, whole hole": 1.0, "r²SCAN, half a hole": 1.38, "LAK, whole hole": 1.05}}, "run_times": ["r²SCAN ground state, with core levels and field gradients, in VASP, 2 runs (180 to 181 atoms): 595 to 780 s each on 16 vCPUs (AMD EPYC, Intel Xeon).", "r²SCAN single point with a core hole, and its absorption at that density, in VASP, 2 runs (180 to 181 atoms): 1,234 to 1,929 s each on 16 vCPUs (AMD EPYC, Intel Xeon).", "r²SCAN single point with half a core hole, and its absorption at that density, in VASP, 2 runs (180 to 181 atoms): 2,454 to 3,177 s each on 16 vCPUs (AMD EPYC).", "LAK single point with a core hole, and its absorption at that density, in VASP, 2 runs (180 to 181 atoms): 2,523 to 2,825 s each on 16 vCPUs (AMD EPYC).", "LAK ground state, with core levels and field gradients, in VASP, 2 runs (180 to 181 atoms): 977 to 1,178 s each on 16 vCPUs (AMD EPYC)."]}